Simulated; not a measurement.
{"formula": "Y4Mg5In", "space_group": "C2/m", "property": "orbital make-up of the electronic states", "method": {"name": "r²SCAN, with Löwdin's projections of the states", "program": "our DFT code", "known_error": "In our tests on 61 crystals, our DFT code and VASP agreed within 0.05 eV on a centre and 1 point on a share nine times in ten, but another choice of orbitals often changes a share by 10 to 60% of itself, and typically moves a centre by 0.1 eV, or by 0.3 for an early metal's d and 0.7 for a metal's p."}, "notes": ["Our DFT code projects the states on free atoms' orbitals, made orthogonal by Löwdin's method, and our own script averages over energy, so counts and shares are approximate.", "A shell's centre is the mean energy of the middle 80% of its filled states, over all its element's atoms, and its marks are the means around their 10% and 90% points. Its count includes its share of the bonds, so a formally empty shell has one too.", "Energies are from the Fermi level, and states are counted down to −17 eV. A shell may have gaps between its marks, so its centre is a mean and needn't be a level. Weight in a distant band can pull a mark far out, and the centre too.", "Densities of states are of both spins, and are converged to about 5%, except beside narrow peaks and in dips. Those at the Fermi level are averaged over about 0.1 eV, so beside a steep edge they take in its tail.", "The rest of the states lies in shells that aren't named, such as most elements' outer s, or in no orbital, as between the atoms. Most metals' empty p shells aren't projected on, so their neighbours' counts and shares take in part of that weight.", "The d shell of Y is wide enough to take in part of the neighbours' states, so its weight in the filled states and at the Fermi level can be too high.", "These states are calculated without spin–orbit coupling, which would split In 5p."], "caution": "The crystal's structure or ground state is in some doubt; see the notes after the results.", "structure": {"cell": {"a": 15.732, "b": 5.277, "c": 6.571, "beta": 105.23}, "sites": [["Y", "4i", 0.1936, 0, 0.8055], ["Y", "4i", 0.4023, 0, 0.6081], ["Mg", "2a", 0, 0, 0], ["Mg", "4i", 0.2003, 0, 0.3015], ["Mg", "4i", 0.4009, 0, 0.0867], ["In", "2c", 0, 0, 0.5]], "relaxed_in": "r²SCAN", "starting_structure": "a calculated one from the Alexandria database"}, "values": {"filled_shells": {"Y 4d": {"electrons_per_atom": 2.5, "centre_eV": -1.28, "lower_mark_eV": -3.2, "upper_mark_eV": -0.2}, "In 5s": {"electrons_per_atom": 1.3, "centre_eV": -5.67, "lower_mark_eV": -6.6, "upper_mark_eV": -3.2}, "In 5p": {"electrons_per_atom": 3.0, "centre_eV": -1.89, "lower_mark_eV": -4.0, "upper_mark_eV": -0.5}}, "states_at_the_fermi_level_per_eV_per_atom": 0.61, "mean_states_per_eV_per_atom_in_ranges_from_the_fermi_level": {"−1.5 to 0 eV": 0.72, "−0.3 to 0 eV": 0.62, "0 to 0.3 eV": 0.71, "0 to 1.5 eV": 0.65}, "shares_at_the_fermi_level_percent": {"Y 4d": 73, "In 5p": 5, "the rest": 22}, "states_at_the_fermi_level_per_eV_per_atom_of_its_element": {"Y 4d": 1.11, "In 5s": 0.013, "In 5p": 0.31}}, "ground_state": {"method": "r²SCAN", "program": "our DFT code", "energy_above_hull_meV_per_atom": 23, "magnetic_order": "ferromagnetic", "kind_of_order_is_decided_in_this_method": false}, "notes_on_the_results": {"notes": ["Within 1.5 eV of the Fermi level the density of states, per eV and atom and averaged over about 0.1 eV, is highest (0.87) at −0.55 eV. Within 1.5 eV of the Fermi level it is lowest (0.45) at +0.55 eV.", "The remaining notes are on the crystal's structure and ground state.", "The magnetic order is undecided, since the lowest states are too close to rank with confidence. DFT often gives a metal weak moments that the real one lacks, so this one's may not be real."]}, "run_times": {"this_property": ["Our DFT code, r²SCAN single point with density of states (10 atoms, 294 k-points, 1,859-point k-mesh for the density of states, spin-polarised): 1.8 min on 16 vCPUs (AMD EPYC)."]}}